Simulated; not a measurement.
{"formula": "Y2ScAgC", "space_group": "P4/mmm", "property": "Bader charges", "method": {"name": "r²SCAN, with Bader's analysis of the density", "program": "our DFT code", "known_error": "In our tests on over 100 crystals, our DFT code's and VASP's mean charges of an element differed by 0.01 e in the median, and by about 0.3 e at most, in perchlorates, where our DFT code's match a calculation with all the electrons."}, "notes": ["A Bader charge is not an oxidation state: in a salt it's usually smaller, and in an alloy it also counts how the atoms share the space.", "Our own script averages the atoms' charges, and gives any maximum of the density on a bond between two like atoms of a non-metal or metalloid to those atoms.", "Electrons between the atoms, as in an electride, count as an atom's unless the density has a maximum there."], "caution": "The crystal's structure or ground state is in some doubt; see the notes after the results.", "values": {"mean_charges_e": {"Y": 1.62, "Sc": 1.46, "Ag": -2.28, "C": -2.42}, "mean_basin_volumes_Å3": {"Y": 17.2, "Sc": 13.4, "Ag": 41.3, "C": 19.4}}, "structure": {"cell": {"a": 4.948, "c": 4.434}, "sites": [["Y", "2e", 0, 0.5, 0.5], ["Sc", "1a", 0, 0, 0], ["Ag", "1c", 0.5, 0.5, 0], ["C", "1b", 0, 0, 0.5]], "relaxed_in": "r²SCAN", "starting_structure": "a calculated one from the Alexandria database"}, "ground_state": {"method": "r²SCAN", "program": "our DFT code", "energy_above_hull_meV_per_atom": 62, "magnetic_order": "ferromagnetic", "kind_of_order_is_decided_in_this_method": false}, "notes_on_the_results": {"notes": ["The remaining notes are on the crystal's structure and ground state.", "The magnetic order is undecided, since no order with opposed spins was tried. DFT often gives a metal weak moments that the real one lacks, so this one's may not be real."]}, "run_times": {"this_property": ["Our DFT code, r²SCAN single point with Bader charges (5 atoms, 784 k-points, spin-polarised): 43 s on 4 vCPUs (AMD EPYC)."]}}